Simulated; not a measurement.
{"formula": "Ti4Cr2Ga3C3", "space_group": "C2/c", "property": "relaxed structure and formation energy", "method": {"name": "r²SCAN", "program": "dft", "known_error": "On magnetic metals in our tests, it missed measured formation enthalpies by 0.08 eV per atom and volumes by 2% on average. Its competing phases and elements may have used any of our builds. Put on one zero, their energies agreed within 0.13 meV per atom in nine of ten, but about one magnetic run in fifty ended in another state."}, "notes": ["A learned potential took the relaxation's first steps, and DFT finished it. No distortion of lower symmetry was looked for, except any that an order of spins or orbitals brings, so the crystal may be unstable against one.", "The hull is built from a list of measured and predicted phases of these elements, in the same method. Most of those were relaxed by a learned potential and then loosely by DFT, which in a few left the potential's cell as it was.", "In our tests the cohesive energies of 22 transition metals missed by 0.4 eV per atom on average, and a compound carries its elements' errors in proportion.", "The states at the Fermi level are averaged over about 0.1 eV.", "A label such as Ti1 counts that element's sites, in the structure's order.", "Our list of phases has no other structure of this formula, so none was compared.", "r²SCAN puts the magnetic metals Cr, Fe and Co too low in energy beside many of their compounds, so one that has been made can seem unstable, most of all where that element is among its competing phases. In our tests, the formation energies of CoSb, Co₂P, Zr₂Co, HfCo₂, FeGe, FeSi and Cr₃Si lay about 0.1 to 0.2 eV per atom above measured ones, but those of Pt's alloys with Cr or Fe (CrPt₃, FePt, FePt₃ and Fe₃Pt) lay about as far below.", "r²SCAN can give a metal moments that are too large, or that the real one lacks, and can choose the wrong order."], "values": {"formation_energy_eV_per_atom": -0.613, "energy_above_hull_meV_per_atom": 56, "cohesive_energy_eV_per_atom": 5.37, "band_gap_eV": 0.0, "states_at_fermi_level_per_eV_per_atom": 0.36, "unenhanced_sommerfeld_coefficient_mJ_per_K2_per_mol_of_atoms": 0.85, "density_g_per_cm3": 5.89, "volume_Å3_per_atom": 12.69, "magnetic_order": "antiferromagnetic", "kind_of_order_is_decided_in_this_method": true, "net_moment_μB_per_formula_unit": 0.0, "dimensions_of_bonding": 3, "is_polar": false, "nearest_neighbours_Å": {"Cr–C": 2.01, "Ti–C": 2.09, "Cr–Ga": 2.71}, "neighbours": {"Ti1 and Ti2": "3 C at 2.09 to 2.10 Å, 3 Ga at 2.75 to 2.76 Å, 4 Cr at 2.82 to 3.03 Å and 5 Ti at 2.91 to 3.03 Å", "Cr": "3 C (1 at 2.01 and 2 at 2.02 Å), 3 Ga (2 at 2.71 and 1 at 2.72 Å), 1 Cr at 2.74 Å and 8 Ti at 2.82 to 3.03 Å", "Ga1 and Ga2": "2 Cr at 2.71 to 2.72 Å, 6 Ga (2 at 2.75 and 4 at 3.14 Å) and 4 Ti at 2.75 to 2.76 Å [anticuboctahedron]", "C1": "2 Cr at 2.01 Å and 4 Ti at 2.10 Å [CCr₂Ti₄ octahedron, angles 87 to 93°]", "C2": "2 Cr at 2.02 Å and 4 Ti (1 at 2.09 and 3 at 2.10 Å) [CCr₂Ti₄ octahedron, angles 85 to 95°]"}, "lowest_mixture_of_other_formulas": [{"formula": "Ti4GaC3", "space_group": "P6_3/mmc", "share_of_atoms": 0.667, "formation_energy_eV_per_atom": -0.942, "structure_is_from": "the Materials Project"}, {"formula": "CrGa", "space_group": "P4/mmm", "share_of_atoms": 0.333, "formation_energy_eV_per_atom": -0.126, "structure_is_by_analogy": true}], "energy_above_that_mixture_meV_per_atom": 56}, "structure": {"cell": {"a": 9.009, "b": 5.205, "c": 13.335, "beta": 103.03}, "sites": [["Ti", "8f", 0.1136, 0.081, 0.0902], ["Ti", "8f", 0.2187, 0.0846, 0.4098], ["Cr", "8f", 0.058, 0.4152, 0.9194], ["Ga", "4e", 0, 0.8877, 0.25], ["Ga", "8f", 0.1523, 0.4311, 0.2493], ["C", "4c", 0.25, 0.25, 0], ["C", "8f", 0.0824, 0.2527, 0.5]], "relaxed_in": "r²SCAN", "before_relaxation": {"source": "a calculated one from the Open Quantum Materials Database", "space_group": "C2/c", "cell": {"a": 8.977, "b": 5.201, "c": 13.358, "beta": 102.94}, "sites": [["Ti", "8f", 0.1133, 0.0795, 0.091], ["Ti", "8f", 0.2182, 0.0855, 0.409], ["Cr", "8f", 0.0607, 0.4139, 0.9224], ["Ga", "4e", 0, 0.8826, 0.25], ["Ga", "8f", 0.1514, 0.4312, 0.2493], ["C", "4c", 0.25, 0.25, 0], ["C", "8f", 0.0812, 0.2565, 0.5]]}}, "notes_on_the_results": {"notes": ["Through its 3 C, each Ti shares edges with 2 Ti and 1 Cr, and corners with 5 Ti (Ti–C–Ti 91 to 180°) and 4 Cr. Through its 3 C, Cr shares edges with 2 Ti and 1 Cr, and corners with 8 Ti and 1 Cr (Cr–C–Cr 180°). That count leaves out Ga.", "The formation energy is relative to ω-Ti (lower in r²SCAN than its usual form), antiferromagnetic bcc Cr, α-Ga and graphite."]}, "run_times": {"relaxation_and_ground_state": ["The learned potential PET-OMat, first guess at the structure, which DFT may not use (24 atoms): 11 s on 4 vCPUs (AMD EPYC).", "r²SCAN single point, 22 runs: from 12 s (24 atoms, 160 k-points, light settings) to 2.4 min (48 atoms, 96 k-points, spin-polarised, light settings) on 16 vCPUs, summing to 18 min.", "r²SCAN relaxation, 6 runs (spin-polarised): from 65 s (24 atoms, 144 k-points, 6 steps) to 1.7 min (48 atoms, 72 k-points, 7 steps) on 16 vCPUs (AMD EPYC), summing to 8.1 min.", "r²SCAN single point (48 atoms, 80 k-points, spin-polarised, light settings): 79 s on 16 vCPUs (AMD EPYC).", "r²SCAN single point with band energies (24 atoms, 297 k-points, bands at 203 k-points, spin-polarised): 2.2 min on 16 vCPUs (AMD EPYC).", "Together these used 7.8 vCPU-hours."]}}